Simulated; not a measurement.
{"formula": "CeSc3(BO3)4", "space_group": "R32", "property": "lattice thermal conductivity", "of": {"temperature_K": 300}, "method": {"name": "the phonons' Boltzmann equation by relaxation times, with three-phonon and isotope scattering but none by spins, and wave-like tunnelling between branches, on forces from r²SCAN+U", "program": "The DFT code and phono3py 4.13, with our own scripts for the force constants", "known_error": "In our tests near 300 K, some in PBEsol, crystals that were too anharmonic for this method or had imaginary modes came out at 0.3 to 4 times the measured value."}, "notes": ["The forces are those of the ferromagnetic state that was calculated, at 0 K. Heat that the spins carry is left out, and so is their scattering of phonons. That scattering would lower the lattice's part, above all where the spins are disordered. In our test at 300 K, MnF₂, MnO and MnTe, and NiO and Fe₂O₃ with a U, came out at 0.7 to 1.4 times their measured conductivities, but Cr₂O₃ at 3.4 times.", "An element's sites are numbered in the order in which the structure lists them.", "Wavevectors q are in the reciprocal axes of the conventional cell.", "The remaining notes are on the crystal's structure and ground state.", "In our tests on UO₂, CeO₂ and CeF₃, the gap in r²SCAN+U was about 1 to 3 eV too narrow (against the measured gaps in Chen and Kaltsoyannis, J. Phys. Chem. C 126, 11426, 2022; Lukens et al., Chemical Science, 2023; and Itoh et al., Journal of Luminescence, 2009).", "r²SCAN+U can choose the wrong magnetic order, or give one to a crystal that really has none."], "caution": "Some of these results are doubtful; see the notes after them.", "values": {"conductivity_W_per_m_K": null}, "structure": {"cell": {"a": 9.818, "c": 7.959}, "sites": [["Ce", "3a", 0, 0, 0], ["Sc", "9d", 0.4515, 0, 0], ["B", "3b", 0, 0, 0.5], ["B", "9e", 0.5503, 0, 0.5], ["O", "9e", 0.1404, 0, 0.5], ["O", "9e", 0.4101, 0, 0.5], ["O", "18f", 0.0206, 0.8082, 0.1812]], "relaxed_in": "r²SCAN+U (U = 1 eV on Ce)", "starting_structure": "a measured one from the Crystallography Open Database"}, "ground_state": {"method": "r²SCAN+U", "program": "dft", "energy_above_hull_meV_per_atom": 0, "magnetic_order": "ferromagnetic", "kind_of_order_is_decided_in_this_method": false}, "notes_on_the_results": {"notes": ["The conductivity isn't settled, since the fitted force constants give imaginary phonons, among them one of 5i cm⁻¹ at q = (1, 0, 0), a wave that triples the cell (in the Brillouin zone of R32), with 81% of its kinetic energy on O (67% on O2 and 11% on O3) and 12% on Sc, which may be the fit's error or a real instability.", "With the imaginary modes simply left out, phono3py gives 3.7 W/(m K) at 300 K, as a mean over directions, with principal values from 3.6 to 3.8. That is by relaxation times and tunnelling, and without four-phonon scattering. It may be far off, and counts as no value. In our test in DFT, five real crystals with modes of up to 110i cm⁻¹ came out at 0.3 to 1.9 times their measured conductivities.", "Its harmonic spectrum, by frozen waves, leaves it unsettled whether any mode is imaginary. The lowest came out at 17i cm⁻¹ at q = (1, 0, 0).", "The remaining notes are on the crystal's structure and ground state.", "Learned potentials relaxed some other structures of this formula and put them higher, and DFT didn't calculate them, so one may still be lower.", "The magnetic order is undecided, since the lowest states are too close to rank with confidence."]}, "run_times": {"this_property": ["Drawing of randomly displaced supercells: 2 s on 4 vCPUs (AMD EPYC).", "r²SCAN+U single point, 74 runs (spin-polarised): from 61 s (60 atoms, 4 k-points) to 10 min (100 atoms, 4 k-points) on 16 vCPUs (AMD EPYC), summing to 4.7 h.", "PBEsol+U single point, 5 runs (20 atoms, spin-polarised): from 7 s (3×3×3 k-mesh, light settings) to 46 s (176 k-points) on 4 vCPUs (AMD EPYC), summing to 1.8 min.", "PBEsol+U search for the lowest filling of the orbitals, 2 runs (20 atoms, 3×3×3 k-mesh, spin-polarised, light settings): 10 to 51 s each on 4 vCPUs (AMD EPYC).", "PBEsol+U relaxation (20 atoms, 54 k-points, spin-polarised, 5 steps): 32 s on 16 vCPUs (AMD EPYC).", "PBEsol+U single point with band energies, 2 runs (20 atoms, 176 k-points, spin-polarised): 24 s (bands at 37 k-points) and 31 s (bands at 57 k-points) on 16 vCPUs (AMD EPYC).", "PBEsol+U DFPT permittivity and Born charges with their ground state (20 atoms, 54 k-points, spin-polarised): 1.8 min on 16 vCPUs (AMD EPYC).", "phono3py, harmonic phonons, after a fit of force constants to given forces (20 atoms, 375 q-points): 71 s on 16 vCPUs (AMD EPYC).", "phono3py, phonon Boltzmann transport by relaxation times with three-phonon scattering, after a fit of force constants to given forces (20 atoms, 375 q-points): 2.4 min on 16 vCPUs (AMD EPYC).", "Together these used 77 vCPU-hours."]}}